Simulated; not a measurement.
{"formula": "La5PtCu2", "space_group": "I4/mcm", "property": "Bader charges", "method": {"name": "r²SCAN, with Bader's analysis of the density", "program": "our DFT code", "known_error": "In our tests on over 100 crystals, our DFT code's and VASP's mean charges of an element differed by 0.01 e in the median, and by about 0.3 e at most, in perchlorates, where our DFT code's match a calculation with all the electrons."}, "notes": ["Sites are numbered by element in the order of the structure's list, and are given only where an element's atoms differ by 0.05 e or more.", "A Bader charge is not an oxidation state: in a salt it's usually smaller, and in an alloy it also counts how the atoms share the space.", "Our own script averages the atoms' charges, and gives any maximum of the density on a bond between two like atoms of a non-metal or metalloid to those atoms.", "Electrons between the atoms, as in an electride, count as an atom's unless the density has a maximum there.", "The values leave out spin–orbit coupling."], "caution": "The crystal's structure or ground state is in some doubt; see the notes after the results.", "values": {"mean_charges_e": {"La": 0.96, "Pt": -2.28, "Cu": -1.26}, "charges_of_unlike_sites_e": {"La1": 0.9, "La2": 0.97}, "mean_basin_volumes_Å3": {"La": 27.2, "Pt": 35.6, "Cu": 24.4}}, "structure": {"cell": {"a": 7.363, "c": 16.246}, "sites": [["La", "4c", 0, 0, 0], ["La", "16l", 0.1733, 0.6733, 0.1506], ["Pt", "4a", 0, 0, 0.25], ["Cu", "8h", 0.3841, 0.8841, 0]], "relaxed_in": "r²SCAN", "starting_structure": "a calculated one from the Alexandria database"}, "ground_state": {"method": "r²SCAN", "program": "our DFT code", "energy_above_hull_meV_per_atom": 59, "magnetic_order": "ferromagnetic", "kind_of_order_is_decided_in_this_method": false}, "notes_on_the_results": {"notes": ["The remaining notes are on the crystal's structure and ground state.", "The magnetic order is undecided, since a rougher run with opposed spins, which are slight within the atomic spheres, ended near or below parallel spins and wasn't followed up. DFT often gives a metal weak moments that the real one lacks, so this one's may not be real."]}, "run_times": {"this_property": ["Our DFT code, r²SCAN single point with Bader charges (16 atoms, 200 k-points, spin-polarised): 75 s on 16 vCPUs (Intel Xeon)."]}}